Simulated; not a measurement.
{"formula": "ScGaSi", "space_group": "Cmcm", "property": "optical response and colour of a metal", "method": {"name": "r²SCAN", "program": "dft", "known_error": "In our tests on 21 metals, its reflectance near 633 nm missed the measured one by 4 percentage points in the median, but by 19 to 28 in copper, TiN and AuAl₂, and in an earlier test by 38 in VN."}, "notes": ["The spectrum is that of independent particles, without local fields or spin–orbit coupling. The free electrons' damping isn't calculated, but taken as 0.1 eV. The transitions between bands are smeared by 0.1 eV, and their lifetimes, which would smooth peaks and dips, are left out.", "A reflectance is a flat surface's at normal incidence, and the colour is that of its mirror reflection in daylight. They and ε are means over polarisations. The film is free-standing and has that mean ε, and the sunlight is AM1.5G. The sphere is far smaller than the wavelength, and a value for a range is a mean over photon energy.", "The lowest plasmon is taken as the first energy at which ε₁ rises through zero with an ε₂ under 2, or under 5 if that zero is sharp. The strongest peak of energy loss can lie far higher. Over 8 eV ε₁ often grazes zero, so the plasmon can be many eV wide, and another zero could have counted. Its energy hasn't been tested against measurement."], "values": {"unscreened_plasma_energy_of_free_electrons_eV": 5.52, "least_unscreened_plasma_energy_over_polarisations_eV": 4.06, "polarisation_of_plasmon_and_onset": "along c", "lowest_plasmon_eV": 15.91, "interband_onset_eV": null, "reflectance_percent": {"450 nm": 54, "550 nm": 58, "633 nm": 55, "650 nm": 55}, "permittivity_at_633_nm": {"ε1": 0.72, "ε2": 22}, "interband_ε2": {"0.5 eV": 66, "0.75 eV": 54, "1 eV": 34, "1.25 eV": 27, "1.5 eV": 20, "2 eV": 22, "3 eV": 16, "5 eV": 11}, "colour_CIELAB": {"L*": 80, "a*": -3, "b*": 3, "C*": 4}, "sunlight_absorbed_by_an_opaque_piece_percent": 36, "daylight_through_a_10_nm_film_percent": 20, "width_of_hyperbolic_range_eV": 0.0, "absorption_of_a_small_sphere_in_water_um2_per_um3": {"400 to 700 nm": 14, "700 to 1350 nm": 4.9}, "mean_interband_ε2_from_800_to_2500_nm": 38}, "structure": {"cell": {"a": 4.002, "b": 14.325, "c": 3.658}, "sites": [["Sc", "4c", 0, 0.0915, 0.25], ["Ga", "4c", 0, 0.7401, 0.25], ["Si", "4c", 0, 0.4418, 0.25]], "relaxed_in": "r²SCAN", "starting_structure": "a calculated one from the Alexandria database"}, "ground_state": {"method": "r²SCAN", "program": "dft", "energy_above_hull_meV_per_atom": 91, "magnetic_order": "none"}, "notes_on_the_results": {"notes": ["The free electrons' plasma energy is 5.52 eV (4.5 along a, 4.1 along b and 7.4 along c). The plasmon is given for light polarised along c, where the crystal conducts best. That polarisation's ε₁ first rises through zero at 3.01 eV, but with an ε₂ of 14 that is too damped to count as a plasmon. The lowest zero that is sharp, or has little loss, is the plasmon at 15.91 eV.", "For light polarised along c, the ε₂ of the transitions between bands is already over 1 at 0.3 eV, the lowest energy that is looked at, so no onset is given. A clear window, in which it stays under 1 just above the plasmon, is looked for only where the plasmon lies under 5 eV.", "At 633 nm, by axis, ε is 6.6 + 17i along a, 2.2 + 31i along b and −6.7 + 16i along c. Depending on the polarisation, it reflects 47% along a, 60% along b and 60% along c, a contrast of 13 points.", "The absorption of a small sphere of it in water has no strong, clear peak between 0.5 and 5 eV, but rises to 49 μm² per μm³ by 5 eV. The sphere's plasmon needs ε₁ near −3.5 and a small ε₂.", "From 1.58 eV to 3.14 eV, ε₁ is negative for one polarisation and positive for another. But to count as hyperbolic it has to be larger in size than ε₂ in both, and no such range is 0.05 eV wide. Within that stretch it comes nearest at 1.99 eV, where ε is 7.2 + 18i along a, 1.3 + 32i along b and −6.4 + 16i along c."]}, "run_times": {"this_property": ["r²SCAN single point with independent-particle optics (6 atoms, 540 k-points, 72 bands, k·p interpolation between the k-points): 83 s on 4 vCPUs (Intel Xeon)."]}}